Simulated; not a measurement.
{"formula": "BeSiSb2", "space_group": "I-42d", "property": "orbital make-up of the electronic states", "method": {"name": "r²SCAN+rVV10, with Löwdin's projections of the states", "program": "our DFT code", "known_error": "In our tests on 61 crystals, our DFT code and VASP agreed within 0.05 eV on a centre and 1 point on a share nine times in ten, but another choice of orbitals often changes a share by 10 to 60% of itself, and typically moves a centre by 0.1 eV, or by 0.3 for an early metal's d and 0.7 for a metal's p."}, "notes": ["Our DFT code projects the states on free atoms' orbitals, made orthogonal by Löwdin's method, and our own script averages over energy, so counts and shares are approximate.", "A shell's centre is the mean energy of the middle 80% of its filled states, over all its element's atoms, and its marks are the means around their 10% and 90% points. Its count includes its share of the bonds, so a formally empty shell has one too.", "Energies are from the valence-band top, and states are counted down to −17 eV. A shell may have gaps between its marks, so its centre is a mean and needn't be a level. Weight in a distant band can pull a mark far out, and the centre too.", "The shares of the highest filled and the lowest empty state are means over any states that are degenerate with them. Those within 0.3 eV can differ, since a flatter band nearby can outweigh that state.", "These states are calculated without spin–orbit coupling, which would split Sb 5p.", "The remaining notes are on the crystal's structure and ground state.", "Without spin–orbit coupling, a narrow gap in r²SCAN+rVV10 of a compound of Sb, Te, Hg or Tl can be too wide as well as too narrow.", "With spin–orbit coupling a gap in r²SCAN+rVV10 is usually too narrow, so it needn't be nearer the real one than the gap without."], "caution": "Some of these results are doubtful; see the notes after them.", "structure": {"cell": {"a": 5.795, "c": 11.588}, "sites": [["Be", "4a", 0, 0, 0], ["Si", "4b", 0, 0, 0.5], ["Sb", "8d", 0.2283, 0.25, 0.125]], "relaxed_in": "r²SCAN+rVV10", "starting_structure": "a calculated one from the Alexandria database"}, "values": {"filled_shells": {"Si 3p": {"electrons_per_atom": 2.7, "centre_eV": null, "lower_mark_eV": null, "upper_mark_eV": -1.6}, "Sb 5s": {"electrons_per_atom": 1.4, "centre_eV": -9.88, "lower_mark_eV": -11.7, "upper_mark_eV": -5.6}, "Sb 5p": {"electrons_per_atom": 3.3, "centre_eV": -3.29, "lower_mark_eV": -6.8, "upper_mark_eV": -1.2}}, "shares_within_0.3_eV_of_the_valence_band_top_percent": {"Sb 5p": 65, "Si 3p": 15, "Sb 5s": 1, "the rest": 19}, "shares_within_0.3_eV_of_the_conduction_band_bottom_percent": {"Sb 5p": 46, "Si 3p": 10, "Sb 5s": 4, "the rest": 40}, "shares_of_the_highest_filled_state_percent": {"Sb 5p": 67, "Si 3p": 13, "Sb 5s": 1, "the rest": 19}, "shares_of_the_lowest_empty_state_percent": {"Sb 5p": 51, "Si 3p": 4, "Sb 5s": 2, "the rest": 43}}, "ground_state": {"method": "r²SCAN+rVV10", "program": "our DFT code", "energy_above_hull_meV_per_atom": 39, "magnetic_order": "none"}, "notes_on_the_results": {"notes": ["Part of Si 3p lies far down, among the s bands, which pull its lower mark down to −9.8 eV, and can pull its centre too, which comes out at −4.05 eV, so neither is given as a value.", "The rest of the states lies in shells that aren't named, such as most elements' outer s, or in no orbital, as between the atoms. At the conduction-band bottom it is so large that the named shells are a poor description."]}, "run_times": {"this_property": ["Our DFT code, r²SCAN+rVV10 single point with density of states (8 atoms, 6×6×6 k-mesh, 11×11×11 k-mesh for the density of states): 14 s on 16 vCPUs (AMD EPYC)."]}}